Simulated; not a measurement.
{"formula": "Sr2Nb2O7", "space_group": "Cmc2_1", "property": "the electronic and static permittivities, Born charges and optical vibrations at Γ", "method": {"name": "the dielectric response, starting from the crystal as relaxed in PBE0", "program": "our DFT code", "run_in": "PBE0", "by_quantity": ["birefringence: PBE0, of the electrons alone, at long wavelengths; in size", "refractive index: PBE0, of the electrons alone, at long wavelengths"], "in_general": "Perturbation theory gives the electronic permittivity and, except in most magnets, the Born charges. Where it can't take the ground state's functional, another stands in. Harmonic vibrations give the ions' part. Against measurements, r²SCAN's electronic permittivity was typically 5% off (HSE06's 2%), at worst 31% high or 66% low, and the top frequency 3%. Across 120 crystals, r²SCAN's static permittivity was typically 4% off below 20, and 21% above. Our DFT code gives the electrons' response and force constants. A repeat uses VASP. Our own scripts take slopes where runs give only forces or Berry phases, impose symmetry and sum rules, find the modes, and apply Gonze and Lee's formulas.", "caveats": ["Our DFT code calculated the response to a field and the vibrations at Γ by perturbation theory in PBE0, for the relaxed crystal. The force constants come from a coarser k-mesh than usual, and are corrected by the change that r²SCAN shows between the two. The field's k-mesh was a little too coarse. So the response is corrected by two thirds of the change that r²SCAN shows from that mesh to a converged one, since HSE06's electronic permittivity changed by about that share in our tests.", "Those differ slightly, which adds to the error of any difference between the runs, and can by itself fail a check."]}, "structure": {"cell": {"a": 3.942, "b": 27.013, "c": 5.726}, "sites": [["Sr", "4a", 0, 0.0513, 0], ["Sr", "4a", 0, 0.2098, 0.4414], ["Nb", "4a", 0, 0.3393, 0.4719], ["Nb", "4a", 0, 0.4424, 1.0002], ["O", "4a", 0, 0.0483, 0.5291], ["O", "4a", 0, 0.1502, 0.0048], ["O", "4a", 0, 0.2874, 0.6859], ["O", "4a", 0, 0.3003, 0.2142], ["O", "4a", 0, 0.3917, 0.7919], ["O", "4a", 0, 0.4069, 0.3006], ["O", "4a", 0, 0.4933, 0.759]], "relaxed_in": "PBE0", "starting_structure": "a measured one from the Crystallography Open Database"}, "values": {"electronic_permittivity": 4.05, "static_permittivity": 54.6, "refractive_index": 2.012, "birefringence": 0.1, "lowest_optical_vibration_at_Γ_in_cm⁻¹": 50, "highest_vibration_at_Γ_without_the_longitudinal_shift_in_cm⁻¹": 883, "highest_vibration_at_Γ_with_the_longitudinal_shift_in_cm⁻¹": 891}, "notes_on_the_results": {"notes": ["Our DFT code calculated the response to a field and the vibrations at Γ by perturbation theory in PBE0, for the relaxed crystal. The force constants come from a coarser k-mesh than usual, and are corrected by the change that r²SCAN shows between the two. The field's k-mesh was a little too coarse. So the response is corrected by two thirds of the change that r²SCAN shows from that mesh to a converged one, since HSE06's electronic permittivity changed by about that share in our tests. Uncorrected, its mean is 4.03.", "Electronic permittivity ε∞, with the ions held: 4.24 along a, 3.84 along b and 4.08 along c, with a mean of 4.05. Well below the gap and above the vibrations, the mean gives a refractive index of 2.012, and the birefringence is 0.100.", "Born charges in e, as means over directions, with their range over an element's sites: Sr +2.44 to +2.73, Nb +6.60 to +6.73, O −2.92 to −2.24.", "Static permittivity, with the ions free and the cell held: 95.1 along a, 30.2 along b and 38.4 along c, with a mean of 54.6. Of the 50.5 that the ions add to the mean, 12.3 comes from the vibration at 166 cm⁻¹ (kinetic energy 68% O and 24% Nb), 8.58 from that at 95 cm⁻¹ (61% Sr, 28% Nb and 10% O) and 7.84 from that at 62 cm⁻¹ (79% Nb and 14% Sr). The lowest vibration that adds 0.1 or more is at 50 cm⁻¹ (57% Sr, 30% O and 14% Nb), and adds 3.81. The polar vibrations' mean frequency, weighted by what each adds and taken over inverse squares, is 86 cm⁻¹.", "Optical vibrations at Γ, without the longitudinal shift, run from 50 to 883 cm⁻¹, and number 63. The lowest one's kinetic energy is 57% Sr, 30% O and 14% Nb, and the highest one's 93% O. With the field that a long polar wave brings, the highest frequency in any direction is 891 cm⁻¹, and that vibration's kinetic energy is 87% O and 13% Nb."]}, "run_times": {"this_calculation": ["Our DFT code, PBE0 DFPT Γ-point phonons with their ground state (22 atoms, 15 k-points): 46 min on 16 vCPUs (AMD EPYC).", "Our DFT code, r²SCAN DFPT Γ-point phonons with their ground state, 2 runs (22 atoms): 1.9 min (15 k-points) and 2.3 min (40 k-points) on 16 vCPUs.", "Our DFT code, PBE0 single point (22 atoms, 15 k-points): 24 s on 16 vCPUs (Intel Xeon).", "Our DFT code, PBE0 DFPT permittivity and Born charges with their ground state (22 atoms, 15 k-points): 13 min on 16 vCPUs (AMD EPYC).", "Our DFT code, r²SCAN DFPT permittivity and Born charges with their ground state (22 atoms, 15 k-points): 33 s on 16 vCPUs (AMD EPYC).", "Our DFT code, r²SCAN DFPT permittivity and Born charges with their ground state (22 atoms, 40 k-points, further k-points of its own for the field's response): 20 s on 16 vCPUs (AMD EPYC).", "Together these used 17 vCPU-hours."]}}